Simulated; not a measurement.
{"formula": "ThCoBN", "space_group": "P4/nmm", "property": "optical response and colour of a metal", "method": {"name": "r²SCAN", "program": "dft", "known_error": "In our tests on 21 metals, its reflectance near 633 nm missed the measured one by 4 percentage points in the median, but by 19 to 28 in copper, TiN and AuAl₂, and in an earlier test by 38 in VN."}, "notes": ["The spectrum is that of independent particles, without local fields or spin–orbit coupling. The free electrons' damping isn't calculated, but taken as 0.1 eV. The transitions between bands are smeared by 0.1 eV, and their lifetimes, which would smooth peaks and dips, are left out.", "A reflectance is a flat surface's at normal incidence, and the colour is that of its mirror reflection in daylight. They and ε are means over polarisations. The film is free-standing and has that mean ε, and the sunlight is AM1.5G. The sphere is far smaller than the wavelength, and a value for a range is a mean over photon energy. The dip is the lowest clear local minimum from 390 to 750 nm, and its place is only rough.", "The lowest plasmon is taken as the first energy at which ε₁ rises through zero with an ε₂ under 2, or under 5 if that zero is sharp. The strongest peak of energy loss can lie far higher. Over 8 eV ε₁ often grazes zero, so the plasmon can be many eV wide, and another zero could have counted. Its energy hasn't been tested against measurement."], "values": {"unscreened_plasma_energy_of_free_electrons_eV": 4.71, "least_unscreened_plasma_energy_over_polarisations_eV": 4.2, "polarisation_of_plasmon_and_onset": "along c", "lowest_plasmon_eV": 17.76, "interband_onset_eV": null, "reflectance_percent": {"450 nm": 42, "550 nm": 41, "633 nm": 43, "650 nm": 44}, "permittivity_at_633_nm": {"ε1": 2.9, "ε2": 13}, "dip_in_reflectance": {"wavelength_nm": 490, "reflectance_percent": 36}, "interband_ε2": {"0.5 eV": 14, "0.75 eV": 13, "1 eV": 15, "1.25 eV": 13, "1.5 eV": 13, "2 eV": 12, "3 eV": 13, "5 eV": 5.4}, "colour_CIELAB": {"L*": 70, "a*": 4, "b*": 0, "C*": 4}, "sunlight_absorbed_by_an_opaque_piece_percent": 51, "daylight_through_a_10_nm_film_percent": 36, "width_of_hyperbolic_range_eV": 0.0, "absorption_of_a_small_sphere_in_water_um2_per_um3": {"400 to 700 nm": 16, "700 to 1350 nm": 8.5}, "mean_interband_ε2_from_800_to_2500_nm": 14}, "structure": {"origin_choice": 2, "cell": {"a": 3.657, "c": 7.398}, "sites": [["Th", "2c", 0.25, 0.25, 0.3125], ["Co", "2a", 0.75, 0.25, 0], ["B", "2c", 0.25, 0.25, 0.8594], ["N", "2c", 0.25, 0.25, 0.6507]], "relaxed_in": "r²SCAN", "starting_structure": "a calculated one from the Open Quantum Materials Database"}, "ground_state": {"method": "r²SCAN", "program": "dft", "energy_above_hull_meV_per_atom": 0, "magnetic_order": "none"}, "notes_on_the_results": {"notes": ["The free electrons' plasma energy is 4.71 eV (4.2 across c and 5.6 along c). The plasmon is given for light polarised along c, where the crystal conducts best. That polarisation's ε₁ first rises through zero at 1.40 eV, but with an ε₂ of 9.6 that is too damped to count as a plasmon. The lowest zero that is sharp, or has little loss, is the plasmon at 17.76 eV.", "Up to 8 eV, the mean ε₂ of the transitions between bands has local peaks of 19 at 0.6 eV, 15 at 1.1 eV and 14 at 2.9 eV. For light polarised along c, the ε₂ of the transitions between bands is already over 1 at 0.3 eV, the lowest energy that is looked at, so no onset is given. A clear window, in which it stays under 1 just above the plasmon, is looked for only where the plasmon lies under 5 eV.", "At 633 nm, depending on the polarisation, it reflects 41% across c and 48% along c, a contrast of 7 points.", "Between 0.5 and 5 eV, a small sphere of it in water absorbs with its most prominent peak at 4.86 eV, where its cross-section for each volume is 61 μm² per μm³ and ε is −1.3 + 5.7i for the polarisation that absorbs most. The sphere's plasmon needs ε₁ near −3.5 and a small ε₂.", "From 4.38 eV to 4.99 eV, ε₁ is negative for one polarisation and positive for another, and that is the widest of several such stretches. But to count as hyperbolic it has to be larger in size than ε₂ in both, and no such range is 0.05 eV wide. Within that stretch it comes nearest at 4.65 eV, where ε is 3.0 + 8.6i across c and −2.6 + 8.0i along c."]}, "run_times": {"this_property": ["r²SCAN single point with independent-particle optics (8 atoms, 576 k-points, 105 bands, k·p interpolation between the k-points): 44 s on 4 vCPUs (AMD EPYC)."]}}